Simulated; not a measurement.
{"formula": "C14H12CdO7", "space_group": "Ima2", "property": "electric field gradients and quadrupole couplings", "method": {"name": "r²SCAN+rVV10", "program": "dft", "known_error": "In our tests on 74 crystals, 83 quadrupole couplings of various elements lay typically 10% from the measured ones, and within 25% four times in five, though small ones can be far off."}, "notes": ["The gradients are for atoms at rest. Vzz is the tensor's principal value of largest size. A coupling is the size of eQVzz/h, for the isotope's tabulated quadrupole moment Q (Stone, IAEA, INDC(NDS)-0833, 2021). A site's number counts its element's sites in the structure's order.", "Our tests had no ²H. Where water or a CH₃, NH₃ or NH₄ group turns, a measured coupling is an average, and can be far smaller.", "The remaining notes are on the crystal's structure and ground state.", "The gap in r²SCAN+rVV10 is typically 20 to 30% too narrow, by our tests."], "caution": "Some of these results are doubtful; see the notes after them.", "structure": {"cell": {"a": 30.715, "b": 7.669, "c": 5.666}, "sites": [["Cd", "4b", 0.25, 0.0579, -0.0045], ["H", "8c", 0.0187, 0.1455, 0.1463], ["H", "8c", 0.0676, 0.6389, 0.2428], ["H", "8c", 0.0935, 0.1576, 0.9796], ["H", "8c", 0.1426, 0.6185, 0.0792], ["H", "8c", 0.2253, 0.7269, 0.8171], ["H", "8c", 0.2249, 0.0941, 0.5187], ["C", "8c", 0.0392, 0.0008, 0.4536], ["C", "8c", 0.0457, 0.0845, 0.2379], ["C", "8c", 0.0737, 0.5754, 0.0752], ["C", "8c", 0.0874, 0.0917, 0.1454], ["C", "8c", 0.1153, 0.5644, 0.9828], ["C", "8c", 0.1225, 0.0187, 0.2668], ["C", "8c", 0.1671, 0.0327, 0.1693], ["O", "4a", 0, 0, 0.5704], ["O", "4b", 0.25, 0.1501, 0.5977], ["O", "4b", 0.25, 0.6946, 0.2938], ["O", "8c", 0.1736, 0.0931, 0.9668], ["O", "8c", 0.199, 0.5204, 0.7983]], "relaxed_in": "r²SCAN+rVV10", "starting_structure": "a measured one from the Crystallography Open Database"}, "values": {"sites": {"Cd": {"Vzz_1e21_V_per_m2": 3.26, "asymmetry": 0.45}, "H1": {"Vzz_1e21_V_per_m2": 2.88, "asymmetry": 0.08, "isotope": "2H", "quadrupole_coupling_size_MHz": 0.199, "highest_NQR_line_MHz": 0.153}, "H2": {"Vzz_1e21_V_per_m2": 2.86, "asymmetry": 0.07, "isotope": "2H", "quadrupole_coupling_size_MHz": 0.198, "highest_NQR_line_MHz": 0.152}, "H3": {"Vzz_1e21_V_per_m2": 2.83, "asymmetry": 0.04, "isotope": "2H", "quadrupole_coupling_size_MHz": 0.196, "highest_NQR_line_MHz": 0.148}, "H4": {"Vzz_1e21_V_per_m2": 2.89, "asymmetry": 0.04, "isotope": "2H", "quadrupole_coupling_size_MHz": 0.199, "highest_NQR_line_MHz": 0.152}, "H5": {"Vzz_1e21_V_per_m2": 3.55, "asymmetry": 0.13, "isotope": "2H", "quadrupole_coupling_size_MHz": 0.245, "highest_NQR_line_MHz": 0.192}, "H6": {"Vzz_1e21_V_per_m2": 3.12, "asymmetry": 0.09, "isotope": "2H", "quadrupole_coupling_size_MHz": 0.216, "highest_NQR_line_MHz": 0.167}, "C1": {"Vzz_1e21_V_per_m2": -3.92, "asymmetry": 0.34}, "C2": {"Vzz_1e21_V_per_m2": 2.11, "asymmetry": 0.3}, "C3": {"Vzz_1e21_V_per_m2": 2.33, "asymmetry": 0.3}, "C4": {"Vzz_1e21_V_per_m2": 3.57, "asymmetry": 0.1}, "C5": {"Vzz_1e21_V_per_m2": 3.53, "asymmetry": 0.03}, "C6": {"Vzz_1e21_V_per_m2": 1.94, "asymmetry": 0.63}, "C7": {"Vzz_1e21_V_per_m2": 3.87, "asymmetry": 0.47}, "O1": {"Vzz_1e21_V_per_m2": 17.4, "asymmetry": 0.58, "Vzz_axis": "along a", "isotope": "17O", "quadrupole_coupling_size_MHz": 10.8, "highest_NQR_line_MHz": 3.05}, "O2": {"Vzz_1e21_V_per_m2": -10.5, "asymmetry": 0.92, "Vzz_axis": "at 89° to the line to its nearest atom, an H", "isotope": "17O", "quadrupole_coupling_size_MHz": 6.47, "highest_NQR_line_MHz": 1.73}, "O3": {"Vzz_1e21_V_per_m2": -13.7, "asymmetry": 0.73, "Vzz_axis": "along c", "isotope": "17O", "quadrupole_coupling_size_MHz": 8.47, "highest_NQR_line_MHz": 2.34}, "O4": {"Vzz_1e21_V_per_m2": -11.7, "asymmetry": 0.51, "Vzz_axis": "at 83° to its shortest bond (to C)", "isotope": "17O", "quadrupole_coupling_size_MHz": 7.23, "highest_NQR_line_MHz": 2.07}, "O5": {"Vzz_1e21_V_per_m2": -10.9, "asymmetry": 0.95, "Vzz_axis": "at 85° to its shortest bond (to C)", "isotope": "17O", "quadrupole_coupling_size_MHz": 6.76, "highest_NQR_line_MHz": 1.8}}}, "ground_state": {"method": "r²SCAN+rVV10", "program": "dft", "energy_above_hull_meV_per_atom": 166, "magnetic_order": "none"}, "notes_on_the_results": {"notes": ["By Löwdin's projections, O1's p orbital along the axis of Vzz holds 1.25 electrons, and the two across it 1.72 each on average; O3's p orbital along the axis of Vzz holds 1.94 electrons, and the two across it 1.59 each on average; O4's p orbital along the axis of Vzz holds 1.81 electrons, and the two across it 1.52 each on average. These counts move charge from anions to cations, so they compare only between sites with like neighbours, and to about 0.03 electron. In our tests such counts followed large changes of a gradient, but not always those of about 10%.", "Where the asymmetry is near 1, Vzz's sign and axis say little.", "The remaining notes are on the crystal's structure and ground state.", "Its volume ends 5% smaller than in the measured structure from which it began."]}, "run_times": {"this_property": ["r²SCAN+rVV10 single point with electric field gradients (68 atoms, 64 k-points): 40 s on 16 vCPUs (AMD EPYC).", "r²SCAN+rVV10 single point (68 atoms, 64 k-points): 57 s on 16 vCPUs (AMD EPYC).", "Together these used 26 vCPU-minutes."]}}